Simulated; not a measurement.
{"formula": "CrBAsO", "space_group": "Pmc2_1", "property": "lattice thermal conductivity", "of": {"temperature_K": 300}, "method": {"name": "harmonic phonons by finite displacements in r²SCAN", "program": "Our DFT code for the forces and phonopy 4.13 for the interpolation, with our own scripts for the force constants and sums", "known_error": "In our tests of r²SCAN, 11 of 136 crystals with a measured structure had an imaginary mode, and in 7 crystals whose lowest mode was at 20i to 73i cm⁻¹, VASP's lay within 9 cm⁻¹ of it."}, "notes": ["The electrons are smeared by 0.15 eV, which weakens any anomaly that comes from the Fermi surface.", "The k-points can move a metal's low modes far: in our tests a denser mesh raised one by half in one metal, and made a large imaginary one real in another.", "Wavevectors q are in the reciprocal axes of the conventional cell.", "The remaining notes are on the crystal's structure and ground state.", "r²SCAN can give a metal moments that are too large, or that the real one lacks, and can choose the wrong order."], "caution": "Some of these results are doubtful; see the notes after them.", "structure": {"cell": {"a": 2.586, "b": 6.524, "c": 5.717}, "sites": [["Cr", "2a", 0, 0.068, 0], ["B", "2b", 0.5, 0.3359, 0.4033], ["As", "2b", 0.5, 0.3598, 0.7726], ["O", "2a", 0, 0.2268, 0.3341]], "relaxed_in": "r²SCAN", "starting_structure": "a calculated one from the Open Quantum Materials Database"}, "values": {"conductivity_W_per_m_K": null}, "ground_state": {"method": "r²SCAN", "program": "our DFT code", "energy_above_hull_meV_per_atom": 591, "magnetic_order": "antiferromagnetic"}, "notes_on_the_results": {"notes": ["No conductivity was calculated, since the Boltzmann equation needs every phonon to be real.", "The imaginary modes weren't calculated again with more k-points, although too few can make one where the bands are steep.", "There are imaginary modes at 4 of the 10 wavevectors that were calculated. The lowest calculated mode is 128i cm⁻¹ at q = (1/2, 0, 0). It has 58% of its kinetic energy on Cr and 41% on As. Cr moves furthest. So in r²SCAN the crystal would distort at 0 K, but that functional can invent such a mode in a magnetic metal. In our test it gave a stable ferromagnet (hcp Co) a mode of about 250i cm⁻¹ in two codes, where PBEsol has a real one at 266 cm⁻¹.", "The remaining notes are on the crystal's structure and ground state.", "Another structure of this formula, one from OQMD in space group Pmc2_1 too but with its atoms arranged differently, lies 97 meV per atom below the crystal.", "The ground state's bands, in r²SCAN, touch or overlap only slightly, and that functional can close a real gap."]}, "run_times": {"this_property": ["Our DFT code, r²SCAN single point, 89 runs (spin-polarised): from 51 s (16 atoms, 512 k-points) to 3.9 min (32 atoms, 256 k-points) on 16 vCPUs (AMD EPYC), summing to 3.6 h.", "phonopy, phonon spectrum and thermal properties from given force constants (8 atoms): 1 s on 4 vCPUs (AMD EPYC).", "phonopy, phonon density of states from given force constants (8 atoms): 1 s on 4 vCPUs (AMD EPYC).", "Together these used 58 vCPU-hours."]}}